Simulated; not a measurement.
{"formula": "Sr2Pd4Sb3P", "space_group": "P-4m2", "property": "Mössbauer parameters", "of": {"nucleus": "121Sb"}, "method": {"name": "r²SCAN", "program": "dft", "known_error": "In our tests its isomer shifts missed 16 measured ones by 0.5 mm/s on average, and its quadrupole couplings missed 83 measured ones of various elements, three of them Sb's, by 10% in the median."}, "notes": ["The parameters are for atoms at rest. Velocities are for the γ ray of 37.13 keV. The coupling is eQVzz, for the ground level's tabulated quadrupole moment Q of −543 mb (Stone, IAEA, INDC(NDS)-0833, 2021). A site's number counts its element's sites in the structure's order.", "The isomer shift is against InSb, from the density at the nucleus by a straight line that is fitted to the measured shifts of 16 sites. In our tests that line put InSb itself at +0.47 mm/s, and not at zero. How well it ranks similar crystals hasn't been tested.", "Spin–orbit coupling is left out, which can move the gradients at and beside Sb. In our tests it moved some heavy elements' by next to nothing, and Bi's in Bi₂Se₃ by over half."], "values": {"sites": {"Sb1": {"isomer_shift_mm_per_s": -0.31, "quadrupole_coupling_mm_per_s": 8.73, "Vzz_1e21_V_per_m2": -19.9, "asymmetry": 0, "Vzz_axis": "along c"}, "Sb2": {"isomer_shift_mm_per_s": 1.31, "quadrupole_coupling_mm_per_s": -2.04, "Vzz_1e21_V_per_m2": 4.66, "asymmetry": 0.43, "Vzz_axis": "along c (towards a neighbouring Pd)"}}, "mean_isomer_shift_mm_per_s": 0.77}, "structure": {"cell": {"a": 4.606, "c": 10.495}, "sites": [["Sr", "2g", 0, 0.5, 0.2549], ["Pd", "1a", 0, 0, 0], ["Pd", "1b", 0.5, 0.5, 0], ["Pd", "2g", 0, 0.5, 0.6145], ["Sb", "1c", 0.5, 0.5, 0.5], ["Sb", "2g", 0, 0.5, 0.8677], ["P", "1d", 0, 0, 0.5]], "relaxed_in": "r²SCAN", "starting_structure": "a calculated one from the Alexandria database"}, "ground_state": {"method": "r²SCAN", "program": "dft", "energy_above_hull_meV_per_atom": 48, "magnetic_order": "none"}, "notes_on_the_results": {"notes": ["By Löwdin's projections, Sb1's valence shell holds 1.56 s and 3.35 p electrons, of which the p orbital along the axis of Vzz holds 1.27 electrons, and the two across it 1.04 each on average; Sb2's valence shell holds 1.51 s and 3.55 p electrons, of which the p orbital along the axis of Vzz holds 1.13 electrons, and the two across it 1.21 each on average. These counts move charge from anions to cations, so they compare only between sites with like neighbours, and to about 0.03 electron. In our tests such counts followed large changes of a gradient, but not always those of about 10%. In a few test crystals an s electron was worth about −19 mm/s of shift, and a p electron +1."]}, "run_times": {"this_property": ["r²SCAN single point with electric field gradients (10 atoms, 1,800 k-points): 30 s on 16 vCPUs (AMD EPYC).", "r²SCAN single point with electric field gradients (10 atoms, 800 k-points): 53 s on 4 vCPUs (AMD EPYC).", "r²SCAN single point (10 atoms, 384 k-points): 45 s on 4 vCPUs (AMD EPYC).", "Together these used 15 vCPU-minutes."]}}